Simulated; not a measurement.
{"formula": "MgTiIrIn", "space_group": "P4mm", "property": "plasma frequency and Fermi velocity", "method": {"name": "r²SCAN", "program": "The DFT code and BoltzTraP2 26.3.1", "known_error": "In our tests on 28 metals, its plasma frequencies missed the measured ones by 13% in the median and were mostly too high, most of all in the magnets Fe and FeSn, at 1.7 and 2.6 times the measured."}, "notes": ["BoltzTraP2 interpolated the bands from 891 irreducible k-points. The sums over the Fermi surface are at 300 K, without spin–orbit coupling. The plasma frequency is Drude's, unscreened. All electrons are taken to have one mean free path λ, which isn't calculated. Correlations that make electrons heavier are left out.", "These are the figures of the magnetic order that is given, and can change much with that order."], "caution": "The crystal's structure or ground state is in some doubt; see the notes after the results.", "structure": {"cell": {"a": 3.052, "c": 7.61}, "sites": [["Mg", "1a", 0, 0, 0], ["Ti", "1a", 0, 0, 0.4186], ["Ir", "1b", 0.5, 0.5, 0.2276], ["In", "1b", 0.5, 0.5, 0.6954]], "relaxed_in": "r²SCAN", "starting_structure": "a calculated one from the Alexandria database"}, "values": {"plasma_frequency_eV": 1.76, "rms_fermi_velocity_1e5_m_per_s": 4.14, "resistivity_times_mean_free_path_1e-16_ohm_m2": 70.9, "lowest_plasma_frequency_eV": 1.43, "highest_plasma_frequency_eV": 2.27, "resistivity_times_mean_free_path_along_best_axis_1e-16_ohm_m2": 44.8, "resistivity_times_mean_free_path_along_worst_axis_1e-16_ohm_m2": 100}, "ground_state": {"method": "r²SCAN", "program": "dft", "energy_above_hull_meV_per_atom": 18, "magnetic_order": "antiferromagnetic", "kind_of_order_is_decided_in_this_method": false}, "notes_on_the_results": {"notes": ["The plasma frequency is 1.43 eV in the ab plane and 2.27 along c, with a root mean square of 1.76. On their own k-mesh, these sums have 0.12 states per eV and atom at the Fermi level.", "The resistivity times λ is 100 × 10⁻¹⁶ Ω m² in the ab plane and 44.8 along c, with a harmonic mean of 70.9.", "The remaining notes are on the crystal's structure and ground state.", "The magnetic order is undecided, since the lowest states are too close to rank with confidence. DFT often gives a metal weak moments that the real one lacks, so this one's may not be real."]}, "run_times": {"this_property": ["r²SCAN single point with band energies, 7 runs (8 atoms, 1,452 k-points, spin-polarised): from 30 s (bands at 63 k-points) to 45 s (bands at 366 k-points) on 16 vCPUs (AMD EPYC), summing to 4.6 min.", "BoltzTraP2, band interpolation and Boltzmann transport, 4 runs (8 atoms, 14 bands): from 5 s (63 irreducible k-points) to 10 s (891 irreducible k-points) on 4 vCPUs, summing to 28 s.", "Together these used 75 vCPU-minutes."]}}